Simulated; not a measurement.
{"formula": "Sr2Ga3Al4Si", "space_group": "P-4m2", "property": "optical response and colour of a metal", "method": {"name": "r²SCAN", "program": "dft", "known_error": "In our tests on 21 metals, its reflectance near 633 nm missed the measured one by 4 percentage points in the median, but by 19 to 28 in copper, TiN and AuAl₂, and in an earlier test by 38 in VN."}, "notes": ["The spectrum is that of independent particles, without local fields or spin–orbit coupling. The free electrons' damping isn't calculated, but taken as 0.1 eV. The transitions between bands are smeared by 0.1 eV, and their lifetimes, which would smooth peaks and dips, are left out.", "A reflectance is a flat surface's at normal incidence, and the colour is that of its mirror reflection in daylight. They and ε are means over polarisations. The film is free-standing and has that mean ε, and the sunlight is AM1.5G. The sphere is far smaller than the wavelength, and a value for a range is a mean over photon energy. The dip is the lowest clear local minimum from 390 to 750 nm, and its place is only rough.", "The lowest plasmon is taken as the first energy at which ε₁ rises through zero with an ε₂ under 2, or under 5 if that zero is sharp. The strongest peak of energy loss can lie far higher. Over 8 eV ε₁ often grazes zero, so the plasmon can be many eV wide, and another zero could have counted. Its energy hasn't been tested against measurement."], "values": {"unscreened_plasma_energy_of_free_electrons_eV": 4.91, "least_unscreened_plasma_energy_over_polarisations_eV": 1.77, "polarisation_of_plasmon_and_onset": "across c", "lowest_plasmon_eV": 13.18, "interband_onset_eV": null, "reflectance_percent": {"450 nm": 62, "550 nm": 59, "633 nm": 56, "650 nm": 55}, "permittivity_at_633_nm": {"ε1": 9.6, "ε2": 28}, "dip_in_reflectance": {"wavelength_nm": 720, "reflectance_percent": 52}, "interband_ε2": {"0.5 eV": 33, "0.75 eV": 20, "1 eV": 18, "1.25 eV": 17, "1.5 eV": 18, "2 eV": 28, "3 eV": 20, "5 eV": 4.9}, "colour_CIELAB": {"L*": 81, "a*": 0, "b*": -3, "C*": 3}, "sunlight_absorbed_by_an_opaque_piece_percent": 40, "daylight_through_a_10_nm_film_percent": 14, "width_of_hyperbolic_range_eV": 0.41, "absorption_of_a_small_sphere_in_water_um2_per_um3": {"400 to 700 nm": 9.7, "700 to 1350 nm": 4.9}, "mean_interband_ε2_from_800_to_2500_nm": 19}, "structure": {"cell": {"a": 4.453, "c": 10.645}, "sites": [["Sr", "2g", 0, 0.5, 0.244], ["Ga", "1a", 0, 0, 0], ["Ga", "2g", 0, 0.5, 0.6353], ["Al", "1c", 0.5, 0.5, 0.5], ["Al", "1d", 0, 0, 0.5], ["Al", "2g", 0, 0.5, 0.8752], ["Si", "1b", 0.5, 0.5, 0]], "relaxed_in": "r²SCAN", "starting_structure": "a calculated one from the Alexandria database"}, "ground_state": {"method": "r²SCAN", "program": "dft", "energy_above_hull_meV_per_atom": 57, "magnetic_order": "none"}, "notes_on_the_results": {"notes": ["The free electrons' plasma energy is 4.91 eV (5.9 across c and 1.8 along c). The plasmon is given for light polarised across c, where the crystal conducts best. That polarisation's ε₁ first rises through zero at 1.62 eV, but with an ε₂ of 18 that is too damped to count as a plasmon. The lowest zero that is sharp, or has little loss, is the plasmon at 13.18 eV.", "Up to 8 eV, the mean ε₂ of the transitions between bands has a local peak of 30 at 2.2 eV. For light polarised across c, the ε₂ of the transitions between bands is already over 1 at 0.3 eV, the lowest energy that is looked at, so no onset is given. A clear window, in which it stays under 1 just above the plasmon, is looked for only where the plasmon lies under 5 eV.", "At 633 nm, depending on the polarisation, it reflects 54% across c and 59% along c, a contrast of 5 points.", "The absorption of a small sphere of it in water has no strong, clear peak between 0.5 and 5 eV, but rises to 75 μm² per μm³ by 5 eV. The sphere's plasmon needs ε₁ near −3.5 and a small ε₂.", "From 0.55 eV to 0.96 eV the crystal is hyperbolic: ε₁ is negative for one polarisation and positive for another, and in both larger in size than ε₂. The loss matters least at 0.71 eV, where ε is −63 + 36i across c and 18 + 10i along c. Its lower end is set by the positive ε₁, and just beyond it ε is 12 + 12i along c. Its upper end is set by the negative ε₁, and just beyond it ε is −25 + 25i across c."]}, "run_times": {"this_property": ["r²SCAN single point with independent-particle optics (10 atoms, 294 k-points, 147-point k-mesh for the optics, 110 bands, k·p interpolation between the k-points): 66 s on 4 vCPUs (AMD EPYC)."]}}